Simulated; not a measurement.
{"series": "Capture at the (+1/0) level of As_Ga in zinc-blende GaAs, alone and with a neighbouring defect", "what_changes": "the neighbour", "about": "These values are gathered from the members' own records, and the series may have further members that aren't given here. A pair of members is compared in the methods that have both. The methods disagree on it if two put it in opposite orders, each by more than any stated margin, and it's otherwise too close to tell if one is within that margin. Signs are counted likewise. A percentage is null where the mean size is within the margin. Agreement between methods doesn't show that they're right.", "quantities": [{"quantity": "the level above the valence band, in eV", "methods_and_checks": ["DFT, in supercells of 120 to 224 sites, with the screened hybrid HSE06, r²SCAN with 1/ε∞ of exact exchange (DD-r²SCAN), the middle-range hybrid HISS and plain r²SCAN. Each has its own band edges and its own curves, along the line between the two charges' minima. A small v is a vacancy. HSE06's levels passed their lab check, missing 55 measured ones, mostly in Si, Ge and GaN, by 0.13 eV on average (10% of the gap), while HISS's and r²SCAN's failed it. HSE06's differences within a host missed by 0.14 eV, nearly their own mean size, its only three in oxides were about 0.4 eV too shallow, and no gate oxide or silicon nitride was checked."], "members": [{"member": "As_Ga", "note": "Its own record has further notes.", "HSE06": 0.84, "DD-r²SCAN": 0.82, "HISS": 1.05}, {"member": "As_Ga–v_Ga", "note": "Its own record has further notes. The search for starts, in HSE06 or r²SCAN, met a state well under its own lowest As_Ga–v_Ga(+1), at this charge or another, in which the host had rearranged further or another defect had formed. That state wasn't taken as a start.", "r²SCAN": 0.01}, {"member": "As_Ga–Be_Ga", "DD-r²SCAN": 0.66, "HISS": 0.94}, {"member": "As_Ga–B_Ga", "DD-r²SCAN": 0.72, "HISS": 0.94, "r²SCAN": 0.5}, {"member": "As_Ga–C_As", "HSE06": 0.74, "DD-r²SCAN": 0.65}, {"member": "As_Ga–Mg_Ga", "HSE06": 0.72, "DD-r²SCAN": 0.65, "HISS": 0.92}, {"member": "As_Ga–Cu_Ga", "r²SCAN": 0.03}, {"member": "As_Ga–Zn_Ga", "HSE06": 0.75, "DD-r²SCAN": 0.67, "HISS": 0.95}, {"member": "As_Ga–Ga_As", "HISS": 0.27, "r²SCAN": 0.04}, {"member": "As_Ga–As_Ga", "note": "+1 is never the stable charge.", "HISS": 0.87, "r²SCAN": 0.48}]}, {"quantity": "the mean of the two charges' relaxation energies, in eV", "methods_and_checks": ["DFT, in supercells of 120 to 224 sites, with the screened hybrid HSE06, r²SCAN with 1/ε∞ of exact exchange (DD-r²SCAN), the middle-range hybrid HISS and plain r²SCAN. Each has its own band edges and its own curves, along the line between the two charges' minima. A small v is a vacancy. These missed their lab check: 20 in HSE06, mostly in GaN, were too large by 0.17 eV on average (53% of their mean), as an offset and not a factor, though changes within a host were good to 28%."], "members": [{"member": "As_Ga", "note": "Its own record has further notes."}, {"member": "As_Ga–v_Ga", "note": "Its own record has further notes. HSE06's and DD-r²SCAN's rest on an extended curve."}, {"member": "As_Ga–Be_Ga"}, {"member": "As_Ga–B_Ga"}, {"member": "As_Ga–C_As"}, {"member": "As_Ga–Mg_Ga"}, {"member": "As_Ga–Cu_Ga"}, {"member": "As_Ga–Zn_Ga"}, {"member": "As_Ga–Ga_As", "note": "DD-r²SCAN's rests on an extended curve."}, {"member": "As_Ga–As_Ga", "note": "+1 is never the stable charge."}]}, {"quantity": "the classical barrier to capturing an electron, in eV, where the level is in the gap and the curves give one under 2.5", "methods_and_checks": ["DFT, in supercells of 120 to 224 sites, with the screened hybrid HSE06, r²SCAN with 1/ε∞ of exact exchange (DD-r²SCAN), the middle-range hybrid HISS and plain r²SCAN. Each has its own band edges and its own curves, along the line between the two charges' minima. A small v is a vacancy. These missed their lab check: half of 16 in HSE06 were 0.12 to 2.3 eV where the measured activation energy is under 0.09, so a high one doesn't show that the real capture is slow."], "members": [{"member": "As_Ga", "note": "Its own record has further notes."}, {"member": "As_Ga–v_Ga", "note": "Its own record has further notes. HSE06's is 1.8 to over 2.5, by where the extension begins. HISS's and r²SCAN's rest on an extended curve. In HSE06 the range of the electron's barrier includes an extension from a point at which two orbitals seem to mix, which tends to be too high."}, {"member": "As_Ga–Be_Ga", "note": "HSE06's, DD-r²SCAN's and r²SCAN's rest on an extended curve."}, {"member": "As_Ga–B_Ga"}, {"member": "As_Ga–C_As", "note": "HSE06's, DD-r²SCAN's, HISS's and r²SCAN's rest on an extended curve."}, {"member": "As_Ga–Mg_Ga", "note": "r²SCAN's rests on an extended curve."}, {"member": "As_Ga–Cu_Ga", "note": "HSE06's is over 2.5. r²SCAN's rests on an extended curve."}, {"member": "As_Ga–Zn_Ga", "note": "r²SCAN's rests on an extended curve."}, {"member": "As_Ga–Ga_As", "note": "r²SCAN's rests on an extended curve."}, {"member": "As_Ga–As_Ga", "note": "+1 is never the stable charge. HSE06's rests on an extended curve."}]}, {"quantity": "the classical barrier to capturing a hole, in eV, where the level is in the gap and the curves give one under 2.5", "methods_and_checks": ["DFT, in supercells of 120 to 224 sites, with the screened hybrid HSE06, r²SCAN with 1/ε∞ of exact exchange (DD-r²SCAN), the middle-range hybrid HISS and plain r²SCAN. Each has its own band edges and its own curves, along the line between the two charges' minima. A small v is a vacancy. These missed their lab check: half of 16 in HSE06 were 0.12 to 2.3 eV where the measured activation energy is under 0.09, so a high one doesn't show that the real capture is slow."], "members": [{"member": "As_Ga", "note": "Its own record has further notes."}, {"member": "As_Ga–v_Ga", "note": "Its own record has further notes. HSE06's, DD-r²SCAN's and HISS's rest on an extended curve.", "HSE06": 0.0, "DD-r²SCAN": 0.0, "HISS": 0.01, "r²SCAN": 0.02}, {"member": "As_Ga–Be_Ga"}, {"member": "As_Ga–B_Ga", "note": "r²SCAN's rests on an extended curve."}, {"member": "As_Ga–C_As"}, {"member": "As_Ga–Mg_Ga"}, {"member": "As_Ga–Cu_Ga", "note": "DD-r²SCAN's and HISS's rest on an extended curve.", "HSE06": 0.0, "DD-r²SCAN": 0.02, "HISS": 0.0, "r²SCAN": 0.0}, {"member": "As_Ga–Zn_Ga", "note": "r²SCAN's rests on an extended curve."}, {"member": "As_Ga–Ga_As", "note": "HSE06's, DD-r²SCAN's and HISS's rest on an extended curve.", "HSE06": 0.0, "DD-r²SCAN": 0.01, "HISS": 0.01, "r²SCAN": 0.01}, {"member": "As_Ga–As_Ga", "note": "+1 is never the stable charge. DD-r²SCAN's, HISS's and r²SCAN's rest on an extended curve."}]}]}